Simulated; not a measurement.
{"material": "A free film of polar orthorhombic (Pca2₁) ZrO2 with (010) faces, 6 layers of cations thick, at its crystal's own lattice, with 1 × (O replaced by 2 F) on each face of the cell", "series": ["A free film of polar orthorhombic (Pca2₁) ZrO2 with (010) faces, 6 layers of cations thick, at its crystal's own lattice, with both faces ended alike. What changes is the ending.", "A free film of a compound in the phase polar orthorhombic (Pca2₁) with (010) faces, 6 layers of cations thick, at its crystal's own lattice, with 1 × (O replaced by 2 F) on each face of the cell. What changes is the compound.", "A free film of ZrO2 with faces that come from the fluorite cube's {100}, 6 layers of cations thick, at its crystal's own lattice, with 1 × (O replaced by 2 F) on each face of the cell. What changes is the phase and its face.", "A free film of polar orthorhombic (Pca2₁) ZrO2 with (010) faces, 6 layers of cations thick, at its crystal's own lattice, with n × (O replaced by 2 F) on each face of the cell. What changes is the number n."], "method": "Plane-wave PAW DFT in VASP 6.6.1, with static nuclei and a 600 eV cutoff, on a neutral periodic film of Zr12O22F4 with 14 Å of vacuum and a dipole correction. It was cut from the crystal's r²SCAN+rVV10 structure (indexed on a cell of 5.273, 5.062 and 5.085 Å at 90.0°, 90.0° and 90.0°), with a face of 5.085 × 5.273 Å at 90.0°. Energies are on a 2×2 k-mesh that is shifted off Γ. Levels are on a 2×2 one with Γ, which can miss a band's edge, and so are HSE06's energies, as differences from r²SCAN+rVV10's. One-shot HSE06 is HSE06's energy and levels on r²SCAN+rVV10's orbitals, without self-consistency. There is no vibrational energy, substrate or electrode. The learned potential PET-MAD, with an electrostatic term of ours, relaxed 429 arrangements of a face on 1 cut of the crystal, with the inside held, and then 48 whole films. It also relaxed 1 start made from the forms that like films take at another thickness or strain, in a smaller cell or in a like compound. With steps from PET-MAD, r²SCAN+rVV10 relaxed 3 structures, and this is the lowest that keeps the phase. The others ended +0.03 and +0.04 eV from it. No larger cell was searched, and no other phase unless this film or a like one fell into it. Every atom was free, with no symmetry. The other functionals' values are single points on that structure and on its crystal's. By our own marks, a film keeps its phase if at most a twentieth of its middle layers' bonds break, as few are new, and as vectors they lie within 0.35 Å of the crystal's on average. A bond that moves by over 1.2 Å counts as broken.", "known_errors": ["We have no measured energy for this sort of ending.", "The crystals' ionisation energies in HSE06, one-shot or self-consistent, against 9 from photoemission on oxides and GaN: 7% off on average (our mark is 10%), and 3 are too large in size; the changes between them are 71% off (mark 50%), and 24 of 27 go the right way. This missed our marks.", "A search with twice the effort, from another seed, found a lower form, by over 0.02 J/m², in 3 of 34 films with an ending or moved ions that keep their phase. The largest gain was 0.09 J/m², or 8% of their mean surface energy.", "The records give the forms so found, but a film with no such start may have missed as much.", "In PBEsol, Quantum ESPRESSO's energies for each area differ from VASP's by 1.1% on average, in 82 of our bare films.", "On average over the 319 of our bare ZrO2 films that had both, one-shot HSE06 differs from self-consistent HSE06 by 0.2% in the energy for each area, +0.05 eV (+0.6%) in the ionisation energy and +0.12 eV (+2.4%) in the gap."], "doubts": ["Some of these results are doubtful; see the notes after them."], "thickness_at_the_crystal's_density_nm": 1.52, "r²SCAN+rVV10_phase": "Of the 40 bonds that its middle has as cut, it has broken 0, and it has made 0 new. As vectors they lie 0.05 Å from the crystal's. The coordination there is 6.8. So it keeps its phase.", "energies": {"about": "The film's energy over that of its crystal and the gases, for the area of its two faces, so it's their mean. The cell takes up 4 HF and gives off 2 H2O, as free molecules at 0 K.", "surface_energy_J_per_m2": {"r²SCAN+rVV10": 0.499, "r²SCAN": 0.306, "PBEsol": 0.322, "LDA": 0.397, "one-shot HSE06": 0.298, "HSE06": 0.294, "spread_as_percent_of_the_main_value": 41}, "the_compound's_usual_phase": "monoclinic (P2₁/c)", "the_film's_energy_over_that_phase's_crystal_and_the_gases_meV_per_cation": {"r²SCAN+rVV10": 173.9, "r²SCAN": 135.4, "PBEsol": 142.0, "LDA": 151.0, "one-shot HSE06": 145.6, "HSE06": 144.6}, "its_own_crystal's_part_of_that_meV_per_cation": {"r²SCAN+rVV10": 34.8, "r²SCAN": 50.0, "PBEsol": 52.3, "LDA": 40.1, "one-shot HSE06": 62.4, "HSE06": 62.7}, "coverage": "3.73 × (O replaced by 2 F) per nm²", "energy_of_the_change_from_the_bare_film_eV": {"for": "each (O replaced by 2 F)", "r²SCAN+rVV10": -2.668, "r²SCAN": -2.604, "PBEsol": -2.322, "LDA": -2.563, "one-shot HSE06": -2.426, "HSE06": -2.429, "methods_agree_on_the_sign": "yes"}}, "r²SCAN+rVV10_stress": {"about": "The film's stress beyond its crystal's, as the mean of its two faces. It's positive where a face would shrink, and x is along the cell's first axis.", "surface_stress_N_per_m": {"xx": -1.21, "yy": 0.96, "xy": 0.0}}, "r²SCAN+rVV10_polarisation": {"cations'_mean_shift_against_the_anions_along_x_y_and_the_normal_A": {"in_the_crystal": [-0.289, 0.0, 0.0], "in_the_film's_middle": [-0.304, 0.0, 0.0]}, "about_that_shift": "The film's is the crystal's, plus the mean change in each middle cation's offset from the centre of the 8 anions that are its nearest in the unstrained crystal.", "that_shift_in_the_middle_along_the_crystal's_as_percent_of_it": 105}, "levels_eV": {"the_top's_vacuum_over_the_bottom's": {"r²SCAN+rVV10": 0.0, "r²SCAN": 0.0, "PBEsol": 0.0, "LDA": 0.0, "HSE06": 0.0}, "about_the_edges": "Against the vacuum beside each face. The film's own edges are its last filled and first empty levels, wherever in the film they lie. The crystal's edges are those of the bulk, placed by the mean potential at the middle layers' cations, so they leave out surface states and confinement.", "the_film's_own_edges": {"r²SCAN+rVV10": {"top": {"ionisation_energy": 8.9, "electron_affinity": 4.44}, "bottom": {"ionisation_energy": 8.9, "electron_affinity": 4.44}, "gap": 4.46}, "one-shot HSE06": {"top": {"ionisation_energy": 9.66, "electron_affinity": 3.97}, "bottom": {"ionisation_energy": 9.66, "electron_affinity": 3.97}, "gap": 5.69}, "HSE06": {"top": {"ionisation_energy": 9.74, "electron_affinity": 4.14}, "bottom": {"ionisation_energy": 9.74, "electron_affinity": 4.14}, "gap": 5.6}}, "the_crystal's_edges": {"r²SCAN+rVV10": {"top": {"ionisation_energy": 8.86, "electron_affinity": 4.48}, "bottom": {"ionisation_energy": 8.86, "electron_affinity": 4.47}, "gap": 4.38}, "one-shot HSE06": {"top": {"ionisation_energy": 9.61, "electron_affinity": 4.0}, "bottom": {"ionisation_energy": 9.61, "electron_affinity": 3.99}, "gap": 5.61}, "HSE06": {"top": {"ionisation_energy": 9.7, "electron_affinity": 4.19}, "bottom": {"ionisation_energy": 9.7, "electron_affinity": 4.19}, "gap": 5.51}}, "change_in_the_crystal's_ionisation_energy_from_the_bare_film_as_the_faces'_mean": {"r²SCAN+rVV10": 1.21, "one-shot HSE06": 1.21, "HSE06": 1.29, "methods_agree_on_the_sign": "yes"}}, "r²SCAN+rVV10_structure": {"about": "Coordinations are Hoppe's effective ones, with their weighted bond lengths. An anion's charge is Bader's, with its hydrogens'. A face's anions are those down to 1.2 Å under its outer layer of cations.", "space_group_within_0.05_A": "P2_1", "its_cut_leaves_two_like_faces": true, "the_crystal": {"coordination": 6.8, "bond_A": 2.148, "bader_charge_e": 2.68, "anions": ["4 O on 3 cations at 2.12 Å, -1.33 e", "4 O on 4 cations at 2.19 Å, -1.35 e"]}, "layers_of_cations_from_the_top": {"coordination": [5.7, 6.7, 6.8, 6.8, 6.7, 5.8], "bond_A": [2.087, 2.147, 2.151, 2.151, 2.147, 2.087], "bader_charge_e": [2.68, 2.67, 2.68, 2.68, 2.67, 2.68]}, "spacings_between_them_A": [2.342, 2.708, 2.342, 2.708, 2.342], "their_changes_from_the_crystal's_percent": [-0.7, 0.2, -0.7, 0.2, -0.7], "each_face's_anions_and_any_foreign_ones_inside": {"top": ["1 F on 1 cation at 1.92 Å, -0.69 e", "1 F on 2 cations at 2.12 Å, -0.75 e", "1 O on 2 cations at 1.97 Å, -1.19 e", "2 O on 4 cations at 2.21 Å, -1.36 e"], "bottom": ["1 F on 1 cation at 1.92 Å, -0.69 e", "1 F on 2 cations at 2.12 Å, -0.75 e", "1 O on 2 cations at 1.97 Å, -1.19 e", "2 O on 4 cations at 2.21 Å, -1.36 e"]}, "cell_A": [[5.085, 0.0, 0.0], [0.0, 5.273, 0.0], [0.0, 0.0, 29.6]], "fractional_positions": {"F": "0.8792 0.1389 0.7631; 0.9008 0.6259 0.7441; 0.4005 0.3735 0.2559; 0.3797 0.8605 0.2369", "O": "0.4087 0.8028 0.7428; 0.4872 0.2552 0.6826; 0.9833 0.2326 0.6757; 0.9826 0.7524 0.6651; 0.4805 0.7334 0.6587; 0.6045 0.1281 0.5989; 0.1117 0.3728 0.5979; 0.1081 0.8699 0.5730; 0.6169 0.6238 0.5711; 0.9909 0.2339 0.5073; 0.4911 0.2625 0.5068; 0.9911 0.7368 0.4931; 0.4909 0.7654 0.4926; 0.1169 0.3755 0.4289; 0.6081 0.1293 0.4269; 0.6118 0.6264 0.4020; 0.1045 0.8712 0.4011; 0.9806 0.2659 0.3412; 0.4827 0.2468 0.3349; 0.4832 0.7666 0.3243; 0.9872 0.7441 0.3173; 0.9085 0.1964 0.2572", "Zr": "0.7262 0.9561 0.7136; 0.2366 0.5436 0.7067; 0.2342 0.0321 0.6312; 0.7389 0.4581 0.6308; 0.7396 0.9649 0.5398; 0.2421 0.5319 0.5393; 0.7421 0.4675 0.4606; 0.2396 0.0344 0.4602; 0.2389 0.5412 0.3691; 0.7342 0.9672 0.3687; 0.7367 0.4556 0.2932; 0.2262 0.0433 0.2863"}}, "notes_on_the_results": {"doubts": ["The bare film that its change counts from is only metastable, 0.37 J/m² over one that has left the phase, in r²SCAN+rVV10."]}, "run_times": ["a crystal's r²SCAN+rVV10 relaxation in VASP, with steps from PET-MAD, 2 runs (12 atoms): 274 to 1,361 s each on 16 vCPUs (AMD EPYC).", "a search of the faces with the learned potential PET-MAD, 5 runs (36 to 38 atoms): 96 to 364 s each on 16 vCPUs (AMD EPYC, Intel Xeon).", "a film's r²SCAN+rVV10 relaxation in VASP, with steps from PET-MAD, 8 runs (36 to 38 atoms): 322 to 2,065 s each on 16 vCPUs (AMD EPYC, Intel Xeon).", "relaxations with the learned potential PET-MAD, 9 runs (36 to 38 atoms): 21 to 85 s each on 8 vCPUs (AMD EPYC, Intel Xeon).", "a film's single points in VASP, in r²SCAN+rVV10, r²SCAN, PBEsol and the LDA, with Bader's charges by critic2, 2 runs (36 to 38 atoms): 562 to 618 s each on 16 vCPUs (AMD EPYC).", "a film's one-shot HSE06 single point in VASP, after one in r²SCAN+rVV10, 2 runs (36 to 38 atoms): 342 to 481 s each on 16 vCPUs (AMD EPYC, Intel Xeon).", "a film's HSE06 single point in VASP, after one in r²SCAN+rVV10, 2 runs (36 to 38 atoms): 1,712 to 2,978 s each on 32 vCPUs (AMD EPYC).", "a crystal's single points in VASP, in r²SCAN+rVV10, r²SCAN, PBEsol and the LDA, with Bader's charges by critic2 (12 atoms): 230 s on 8 vCPUs (AMD EPYC).", "a crystal's one-shot HSE06 single point in VASP, after one in r²SCAN+rVV10, 3 runs (12 atoms): 86 to 197 s each on 8 vCPUs (AMD EPYC).", "a crystal's HSE06 single point in VASP, after one in r²SCAN+rVV10 (12 atoms): 710 s on 16 vCPUs (Intel Xeon).", "a crystal's single points in VASP, in r²SCAN+rVV10, r²SCAN, PBEsol and the LDA, with Bader's charges by critic2, 2 runs (12 atoms): 179 to 240 s each on 16 vCPUs (AMD EPYC).", "a crystal's HSE06 single point in VASP, after one in r²SCAN+rVV10, 2 runs (12 atoms): 1,148 to 1,197 s each on 32 vCPUs (AMD EPYC).", "a molecule's r²SCAN+rVV10 relaxation in VASP, and its single points in the other functionals, 2 runs (2 to 3 atoms): 457 to 496 s each on 16 vCPUs (AMD EPYC)."]}